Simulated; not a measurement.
{"film": "amorphous SiOₓ with x = 1.75", "guest": "Cs", "charge": "+1", "method": "Plane-wave PAW DFT in our DFT code, at Γ, in fixed periodic cells with one added atom of the guest. Many starts were proposed by a learned potential, and r²SCAN found every structure here, with a cutoff of 330 eV, coarse grids and a held total spin. Energies are single points at those structures, with a free spin and the program's search for lower electronic states, in r²SCAN, r²SCAN+rVV10 and PBEsol at 570 eV, and in HSE06 and DD-PBE0 at 510 eV. (The cutoffs are smooth, and the program's warnings quote their upper ends, 10% higher.) Another method may prefer another site, spin or path than r²SCAN's. DD-PBE0 is PBE0 with 1/ε∞ of exact exchange, here 0.43. A full shell with a wide gap was tested for a magnetic state only in r²SCAN. There is no spin–orbit coupling, and no thermal or zero-point term. A cell's highest filled and lowest empty Kohn–Sham levels are given where they lie at the guest, shifted for its images, which can put them outside the gap.", "cells": "The film is modelled by 5 periodic cells, with no surface, which were chosen from 12 for a low energy and a wide gap. Each was built from chosen groups, with no dangling bond, by Wooten, Winer and Weaire's bond switching on our own rough springs, at a chosen 2.2 g/cm³, so its chemistry is assumed, and a deposited film has more defects. The learned potential PET-MAD-S 1.6 then relaxed each, with or without a brief anneal, and kept whichever of 30 or more local disturbances lowered it, and r²SCAN+rVV10 relaxed it to zero stress. This record uses 2 of them.", "check_against_measurements": "This film and charge haven't been checked. In the method's main check, which it missed, singly charged ions' barriers in SiO₂ and As₂Se₃ were about a quarter too low. Six looser comparisons were from 56% too low to 31% too high, and four disputed or doubtful measurements were missed by factors of 2 to 9.", "known_errors": "Cells' barriers scatter by a median 21% of their mean. A missed chain leaves a barrier too high, and a missed site too low. Searched twice as hard from another seed, 11 barriers under 2.8 eV moved by a mean of 7% (37% at worst). Higher ones are usually too high: 11 moved by a mean of 12% (39% at worst), mostly downwards. The RPA, at r²SCAN's structures, differed from 113 full shells' barriers by a mean of 4%, and VASP's r²SCAN from 14 barriers by 1%. In cells four times as large, 9 barriers at charge +1 moved by a mean of 1.4%, and 3 other saddles weren't found again. Real films have rarer and deeper traps, and other defects, than a few small cells do.", "film_alone": {"atoms_in_a_cell": {"Si": 40, "O": 70}, "density_g_per_cm3": 2.28, "r²SCAN_permittivity_at_Γ_as_a_median_of_three_cells": {"static": 4.16, "optical": 2.35}, "gap_at_Γ_eV": {"r²SCAN": 4.88, "r²SCAN+rVV10": 4.83, "PBEsol": 4.38, "HSE06": 5.78, "DD-PBE0": 8.06}}, "definitions": "A cell's barrier is the highest top on the lowest chain of hops found that takes the guest from its lowest site to a site at least 10 Å away, and counts from the lowest site. The search, in r²SCAN, pulled the guest from the low sites in many directions, ran elastic bands between some of them, converged the saddles that mattered, and relaxed to both sides of each. The other methods were run only at the first site and r²SCAN's one or two highest tops, so they can miss their own highest. It's that atom's own barrier, with no field and no other defect. The charge is the whole cell's, and the barrier has no correction for its images. The film's strain energy is that of its atoms as they stand, with the guest taken away, over the untouched film. Its lasting change compares the last site with the first, each emptied and relaxed. Two of the film's atoms count as bonded up to 0.33 Å over their covalent radii's sum, unless both are Si, Ge, B or P and they share two or more N, O or C neighbours. A bond is listed as broken or made only if their distance also changes by over 0.5 Å, and a metal's contacts with metals, Si or Ge aren't listed.", "this_charge's_mean_energy_over_the_stablest_at_mid-gap_eV": {"r²SCAN": 0.0, "HSE06": 0.0}, "mean_barrier_eV": {"r²SCAN+rVV10": 2.04, "PBEsol": 1.82, "HSE06": 2.02, "DD-PBE0": 1.9}, "methods_spread_percent_of_r²SCAN's": 11, "methods_agree_on_the_cells'_order": true, "rates": {"about": "log₁₀ of the rate a second of such a move, from each method's mean barrier, with an assumed prefactor of 10¹³ a second, no field, and the film and the charge unchanged. An error of 0.2 eV is 1.5 powers of ten at 400 °C.", "100 °C": {"r²SCAN": -14.7, "r²SCAN+rVV10": -14.6, "PBEsol": -11.6, "HSE06": -14.3, "DD-PBE0": -12.7, "r²SCAN's_slowest_and_fastest_cells": [-25.9, -3.6]}, "400 °C": {"r²SCAN": -2.3, "r²SCAN+rVV10": -2.3, "PBEsol": -0.6, "HSE06": -2.1, "DD-PBE0": -1.2, "r²SCAN's_slowest_and_fastest_cells": [-8.6, 3.8]}}, "by_cell": {"cell 1": {"search": "7 paths that a learned potential proposed, 192 pulls and 7 bands met 14 sites and 12 converged saddles, in 6,876 force calls, until nothing was left to try.", "barrier_eV": {"r²SCAN+rVV10": 2.87, "PBEsol": 2.53, "HSE06": 2.8, "DD-PBE0": 2.65}, "r²SCAN": {"lowest_site": {"film's_bonds_changed": "none", "neighbours_Å": "O 3.09, O 3.12, O 3.12, O 3.12, O 3.20, O 3.31, O 3.32, O 3.35, O 3.56", "cell's_moment_μB": 0, "film's_strain_energy_eV": 0.21, "atoms_within_3.6_Å_of_the_guest_xyz": "O -3.08 0.14 0.24; O -1.11 -2.63 1.26; O 0.31 3.00 -0.79; O 1.45 -2.45 1.28; O 2.30 0.03 -2.23; O 3.27 0.47 0.22; O -2.18 2.36 -0.83; O 1.02 -2.11 -2.40; O 2.13 2.60 1.17"}, "highest_top": {"distance_from_the_lowest_site_Å": 4.3, "film's_bonds_changed_since_then": "none", "neighbours_Å": "O 2.68, O 2.70, O 2.80, O 2.86, O 3.05, O 3.14, O 3.18, O 3.23", "cell's_moment_μB": 0, "film's_strain_energy_eV": 1.44, "atoms_within_3.6_Å_of_the_guest_xyz": "O 1.82 -1.79 -0.81; O 0.81 -0.15 -2.57; O -0.88 -1.10 2.42; O -1.97 2.07 -0.17; Si -0.92 0.46 2.84; O 0.61 1.06 2.80; O 0.45 3.11 -0.12; O 0.52 -2.89 1.24; O -0.43 2.19 -2.34; Si 2.12 -1.06 -2.21; Si -2.31 1.83 1.43; Si -0.91 3.00 -1.02; Si 1.71 -3.11 0.15; Si 0.13 1.11 -3.39"}, "hops": [{"neighbours_at_the_top_Å": "O 2.68, O 2.70, O 2.80, O 2.86, O 3.05, O 3.14, O 3.18, O 3.23", "next_site_eV": 0.16, "neighbours_there_Å": "O 2.89, O 3.08, O 3.13, O 3.14, O 3.19, O 3.26, O 3.26, O 3.39, O 3.46, O 3.52", "guest_moves_Å": 7.3, "film's_largest_move_Å": 0.2, "lesser_sites_passed": 1}, {"top_eV": 2.37, "neighbours_at_the_top_Å": "O 2.67, O 2.74, O 2.80, O 2.82, O 3.04, O 3.31, O 3.34", "next_site_eV": 0.01, "neighbours_there_Å": "O 3.19, O 3.22, O 3.25, O 3.43, O 3.44, O 3.47, O 3.54, O 3.55, O 3.61", "guest_moves_Å": 6.5, "film's_largest_move_Å": 0.2}], "film's_bonds_changed_at_the_end": "none", "lasting_change_in_the_film_eV": 0.0}}, "cell 2": {"search": "100 pulls and 0 bands met 9 sites and 2 converged saddles, in 2,416 force calls, until nothing was left to try.", "barrier_eV": {"r²SCAN": 1.23, "r²SCAN+rVV10": 1.21, "PBEsol": 1.1, "HSE06": 1.24, "DD-PBE0": 1.15}, "r²SCAN": {"lowest_site": {"film's_bonds_changed": "none", "neighbours_Å": "O 3.01, O 3.02, O 3.14, O 3.15, O 3.15, O 3.20, O 3.55, O 3.60, O 3.63", "cell's_moment_μB": 0, "film's_strain_energy_eV": 0.22, "atoms_within_3.6_Å_of_the_guest_xyz": "O 2.49 -1.48 -0.81; O 0.92 -2.79 0.71; O -0.53 2.82 1.26; O -2.50 0.17 -1.89; O 1.83 2.04 1.54; O -3.07 0.60 0.70; O 2.64 0.55 -2.30; O 1.28 0.09 3.36"}, "highest_top": {"distance_from_the_lowest_site_Å": 2.8, "film's_bonds_changed_since_then": "none", "neighbours_Å": "O 2.77, O 2.79, O 2.87, O 3.07, O 3.16, O 3.17, O 3.30, O 3.31, O 3.50", "cell's_moment_μB": 0, "film's_strain_energy_eV": 0.63}, "hops": [{"top_eV": 1.23, "neighbours_at_the_top_Å": "O 2.77, O 2.79, O 2.87, O 3.07, O 3.16, O 3.17, O 3.30, O 3.31, O 3.50", "next_site_eV": 0.06, "neighbours_there_Å": "O 3.28, O 3.37, O 3.47, O 3.47, O 3.56, O 3.65", "guest_moves_Å": 8.8, "film's_largest_move_Å": 0.1, "lesser_sites_passed": 1}, {"top_eV": 1.09, "neighbours_at_the_top_Å": "O 2.78, O 2.82, O 2.83, O 2.83, O 3.21, O 3.36, O 3.63", "next_site_eV": 0.0, "neighbours_there_Å": "O 3.01, O 3.02, O 3.14, O 3.15, O 3.15, O 3.20, O 3.55, O 3.60, O 3.63", "guest_moves_Å": 4.6, "film's_largest_move_Å": 0.1}], "film's_bonds_changed_at_the_end": "none", "lasting_change_in_the_film_eV": 0.0}}}, "run_times": ["further relaxations at one charge, in r²SCAN at the searches' cutoff, in our DFT code, 2 runs (111 atoms): 42 to 63 s each on one H100.", "a stretch of the search for hops, in r²SCAN at the searches' cutoff, in our DFT code, 3 runs (111 atoms): 224 to 381 s each on one H100.", "searches for saddles and their ends with a learned potential, and not DFT, 2 runs (111 atoms): 293 to 312 s each on one shared H100.", "saddles from proposed paths, in r²SCAN at the searches' cutoff, in our DFT code (111 atoms): 76 s on one H100.", "single points in r²SCAN, with the search for lower states, in our DFT code, 4 runs (110 to 111 atoms): 89 to 236 s each on 8 vCPUs (AMD EPYC 9755).", "single points in r²SCAN, then r²SCAN+rVV10, then PBEsol, with the search for lower states, in our DFT code, 5 runs (111 atoms): 67 to 105 s each on 8 vCPUs (AMD EPYC 9755).", "single points in HSE06, then DD-PBE0, with the search for lower states, in our DFT code, 5 runs (111 atoms): 14 to 38 s each on one H100.", "relaxations of the film with the guest taken out, in r²SCAN at the searches' cutoff, in our DFT code, 2 runs (110 atoms): 106 to 120 s each on 4 vCPUs (AMD EPYC 9755)."]}